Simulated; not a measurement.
{"formula": "Ba2YAmO6", "space_group": "Fm-3m", "property": "band gap", "method": {"name": "HSE06, without phonons or spin–orbit coupling", "program": "our DFT code", "known_error": "We have no test on such magnets, and in our tests on four magnetic dioxides of actinides HSE06 missed the measured gap by 0.3 eV on average."}, "notes": ["Whether the gap is direct is judged in the zone of the magnetic cell, which is twice as large as the crystal's primitive cell and folds its bands.", "With americium this gap may depend on the code: in our one test, of its diiodide, VASP's was 0.4 eV narrower than our DFT code's.", "Spin–orbit coupling, which is left out, splits a partly filled f shell, and may change this gap markedly.", "The remaining notes are on the crystal's structure and ground state.", "Nearly all the compounds of Am from which the hull is built are copies of like elements' compounds, so a missing competing phase is likelier than usual.", "A partly filled 5f shell has several states in r²SCAN, and a calculation can end in one that is up to 0.1 eV per atom above the lowest, with another gap and another ranking of the magnetic orders. In our tests against measurement, r²SCAN bound trivalent americium too weakly, by about 0.8 eV for each Am atom, and tetravalent by 0.4. So it can make americium divalent where it really isn't.", "r²SCAN puts the filled 5f levels of americium too high and the empty ones too low, so the real gap may be much wider than r²SCAN's, as it was by 1.5 to 2 eV in our tests of three dioxides.", "r²SCAN can choose the wrong magnetic order, or give one to a crystal that really has none."], "caution": "The crystal's structure or ground state is in some doubt; see the notes after the results.", "structure": {"cell": {"a": 8.674}, "sites": [["Ba", "8c", 0.25, 0.25, 0.25], ["Y", "4a", 0, 0, 0], ["Am", "4b", 0.5, 0.5, 0.5], ["O", "24e", 0.256, 0, 0]], "relaxed_in": "r²SCAN", "starting_structure": "a guess, made by putting other elements into another crystal's structure, with its cell estimated from like compounds, by learned potentials and a fit to DFT's volumes"}, "values": {"band_gap_eV": 3.29, "gap_type": "indirect", "least_direct_gap_eV": 3.36, "band_gap_with_spin_orbit_eV": null}, "ground_state": {"method": "r²SCAN", "program": "our DFT code", "energy_above_hull_meV_per_atom": 15, "band_gap_eV": 1.71, "band_gap_with_spin_orbit_eV": 1.45, "magnetic_order": "antiferromagnetic"}, "notes_on_the_results": {"notes": ["HSE06 with spin–orbit coupling isn't set up here for magnets. The change that the coupling makes in r²SCAN would leave a gap of 3.02 eV, but what it does to this partly filled shell there needn't hold in HSE06.", "The remaining notes are on the crystal's structure and ground state.", "The crystal lies 15 meV per atom above another structure of this formula, one built by analogy with a form of Ba₂YUO₆, in space group I4/m.", "The ground state's moments on americium are the spins alone, without the orbital moments that spin–orbit coupling brings. The real moments on americium, and their order, may be quite different, or they may vanish."]}, "run_times": {"this_property": ["Our DFT code, HSE06 single point with band energies, 2 runs (20 atoms, 25 k-points, bands at 3 k-points, spin-polarised): 3.4 to 3.5 min each on 16 vCPUs (Intel Xeon).", "Our DFT code, PBEsol+U single point, 2 runs (20 atoms, 16 k-points, spin-polarised): 10 to 18 s each on 4 vCPUs (Intel Xeon).", "Our DFT code, PBEsol+U search for the lowest filling of the orbitals (20 atoms, 16 k-points, spin-polarised, light settings): 26 s on 4 vCPUs (Intel Xeon).", "Together these used 1.9 vCPU-hours."]}}